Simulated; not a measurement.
{"material": "amorphous In₆₁Ga₃₉ oxide", "nominal_atomic_percent": {"Ga": 15.6, "In": 24.4, "O": 60.0}, "how_its_cells_were_made": "The learned potential PET-MAD-S 1.6 cooled 6 melts of about 100 atoms (starting temperature 3300 to 3600 K) at 72 to 240 K/ps, with its pressure corrected to DFT's, to 45% of their starting temperature, and then to 300 K in a few ps. VASP, in r²SCAN+rVV10 without spin, then relaxed each glass's atoms and volume at 0 K. Springs kept the hot anions from pairing. So fast a quench leaves more disorder than a real glass has, and the composition may really crystallise or unmix.", "cell": "Number 3 of 6. One cell's values scatter about the glass's.", "atoms_in_the_cell": {"Ga": 16, "In": 24, "O": 60}, "structure": {"method": "A learned potential's quench, last relaxed in r²SCAN+rVV10 by our DFT code.", "cubic_cell_side_angstrom": 10.79, "positions_angstrom": {"Ga": [[1.15, 2.43, 5.82], [6.35, 7.07, 3.93], [0.0, 7.91, 4.21], [2.16, 7.21, 1.07], [5.1, 4.5, 10.29], [4.15, 2.23, 2.1], [5.4, 4.77, 2.72], [9.12, 2.28, 5.42], [6.18, 1.35, 4.08], [8.14, 7.77, 6.51], [9.88, 0.6, 10.68], [2.29, 5.6, 9.17], [3.4, 3.93, 4.7], [7.34, 2.25, 8.91], [10.29, 8.83, 1.05], [0.83, 5.31, 3.42]], "In": [[4.89, 2.22, 6.93], [7.7, 2.95, 1.23], [7.26, 9.91, 9.28], [0.09, 1.21, 2.92], [5.39, 9.56, 2.14], [10.0, 5.14, 0.22], [8.28, 9.58, 3.78], [0.01, 5.39, 6.37], [5.21, 9.39, 6.23], [2.2, 8.14, 7.2], [4.31, 8.84, 9.92], [7.99, 5.26, 8.35], [2.4, 10.62, 1.28], [2.98, 0.14, 4.79], [10.44, 2.82, 8.5], [5.02, 6.48, 7.84], [4.5, 1.4, 9.98], [7.02, 4.35, 5.6], [7.09, 6.74, 0.59], [1.97, 3.7, 0.76], [10.0, 10.38, 6.56], [10.13, 7.98, 8.97], [3.14, 7.47, 4.26], [1.96, 0.36, 8.23]], "O": [[9.38, 6.66, 7.4], [1.47, 8.26, 5.23], [10.32, 6.12, 4.45], [1.15, 6.39, 7.91], [9.47, 8.63, 5.37], [4.38, 1.25, 3.64], [1.61, 10.54, 3.33], [0.53, 7.56, 0.19], [6.66, 3.36, 7.59], [6.94, 8.0, 2.44], [0.6, 9.34, 8.0], [2.67, 5.69, 0.25], [4.03, 7.4, 6.24], [3.36, 8.63, 1.16], [3.01, 10.49, 9.93], [9.46, 0.44, 4.5], [8.83, 3.69, 9.44], [9.23, 9.43, 10.45], [3.38, 1.94, 8.29], [0.79, 4.31, 9.84], [1.03, 0.67, 6.32], [6.16, 8.91, 0.1], [8.24, 4.96, 1.25], [9.46, 1.79, 1.38], [5.72, 0.61, 5.8], [4.69, 6.41, 3.53], [0.91, 3.65, 7.12], [8.48, 9.19, 7.73], [9.8, 8.53, 2.75], [8.86, 6.65, 10.04], [0.29, 10.5, 1.09], [2.02, 1.9, 1.8], [6.32, 2.98, 10.35], [4.32, 9.26, 4.04], [1.58, 7.0, 2.82], [0.43, 1.22, 9.51], [3.95, 4.81, 8.76], [4.93, 3.98, 5.67], [3.91, 3.11, 0.31], [6.88, 8.4, 5.17], [3.25, 10.05, 6.76], [0.39, 4.5, 1.88], [2.89, 2.29, 5.4], [10.74, 2.75, 4.44], [5.69, 8.69, 8.19], [9.28, 1.51, 7.13], [6.88, 0.03, 2.96], [8.27, 0.95, 9.83], [6.89, 6.25, 6.74], [6.94, 5.33, 3.77], [1.98, 5.09, 4.86], [9.03, 4.12, 6.32], [3.65, 3.96, 2.87], [5.45, 5.5, 1.04], [6.0, 2.91, 2.44], [6.29, 5.87, 9.47], [6.0, 0.8, 8.65], [7.49, 2.52, 4.64], [3.25, 7.41, 8.95], [4.51, 0.51, 1.14]]}}, "density": {"method": "The volume that VASP's r²SCAN+rVV10 gave after the learned potential's quench.", "known_error": "It was 4% from the measured density (root mean square) in 45 oxide glasses and dense films.", "g_per_cm3": 6.39}, "thermal_conductivity": {"method": "Calculated by the harmonic theory of Allen and Feldman, in r²SCAN+rVV10 without spin, by our plane-wave PAW DFT code. That relaxed the cell's atoms again at its volume, to 0.003 eV/Å, and found its force constants by perturbation theory, at 500 eV and Γ. They were interpolated to 4×4×4 wavevectors, with the long-ranged forces of the Born charges. A mode's diffusivity sums its couplings to the others by the heat flux, and we gave that sum's delta function a Gaussian's standard deviation of 1 meV, which is four spacings of the lower half of the modes. The modes have Bose–Einstein statistics, and the structure is frozen at every temperature. Anharmonicity, the long free paths of sound waves, any electrons' heat and a film's interfaces are left out.", "known_error": "It usually reads low, and it failed its check on films. For about 55 bulk oxide glasses at room temperature, it gave a median 0.8 of the measured value, and 0.65 to 1.1 for eight in ten. About a quarter of those were measured as diffusivities, which we multiplied by our own heat capacities. For 19 oxide and nitride films the median was 0.8 too, but that range was 0.5 to 1.6, and it predicted the changes between one laboratory's films no better than assuming none. In–Zn and In–Ga–Zn oxides read 0.45 to 0.75, and no oxide of Hf or Zr could be checked. Other temperatures are nearly unchecked, and the cold values can be much lower still, as Si₃N₄'s was at 100 K.", "at_300_k_w_per_m_k": 0.806, "along_x_y_and_z_at_300_k_w_per_m_k": [0.806, 0.765, 0.848], "by_temperature_w_per_m_k": {"100 K": 0.448, "150 K": 0.593, "200 K": 0.692, "250 K": 0.76, "300 K": 0.806, "400 K": 0.862, "500 K": 0.892, "600 K": 0.91}}, "dielectric_response": {"method": "Perturbation theory in r²SCAN+rVV10 by our DFT code, on a shifted 2×2×2 mesh, with the ions' part from the harmonic modes at Γ. One soft mode can dominate that part in a cell.", "known_error": "These weren't themselves checked against measurements. In 356 oxide cells both constants were a median 2% above those of a method in VASP, whose static constant erred by about 25% against measured oxides. That one was 1.6 to 1.8 times too high for five of nine films with much La or Zr, and only 0.4 to 0.6 of the four highest measured constants, those of Nb₂O₅, SrTa₂O₆, LaLuO₃ and a bismuth borate.", "electronic_dielectric_constant": 4.18, "static_dielectric_constant": 18.6, "mean_born_charges_e": {"Ga": 2.96, "In": 3.27, "O": -2.1}}, "notes_on_the_results": {"remarks": ["1 of the 6 melts showed Bragg peaks at first, and ended amorphous only when cooled again, faster."]}, "run_times": ["r²SCAN+rVV10 relaxation, perturbation theory with a field and Allen–Feldman sums in our DFT code (100 atoms): 540 s on 16 vCPUs (AMD EPYC)."]}